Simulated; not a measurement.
{"formula": "La2PdScO6", "space_group": "C2/m", "property": "altermagnetism and spin splitting", "method": {"name": "r²SCAN", "program": "dft", "known_error": "Its classing of a given order agreed with a second analysis for all 137 antiferromagnets in our tests, so it is as sure as the calculated order and structure."}, "notes": ["These values belong to the calculated collinear order, which may well not be the real one, and another order would have others.", "In the calculated order, spins are opposed in all of the Pd–Pd pairs at 5.57 Å and in none at 5.66 Å. The real crystal's pattern can be another.", "The remaining notes are on the crystal's structure and ground state.", "r²SCAN can choose the wrong magnetic order, or give one to a crystal that really has none."], "caution": "The crystal's structure or ground state is in some doubt; see the notes after the results.", "values": {"is_altermagnet": false, "largest_spin_moment_within_a_sphere_μB": 0.53}, "structure": {"cell": {"a": 10.051, "b": 5.572, "c": 5.657, "beta": 123.13}, "sites": [["La", "4i", 0.2538, 0, 0.7693], ["Pd", "2a", 0, 0, 0], ["Sc", "2d", 0, 0.5, 0.5], ["O", "4i", 0.263, 0, 0.3677], ["O", "8j", 0.0613, 0.2477, 0.8151]], "relaxed_in": "r²SCAN", "starting_structure": "a calculated one from the Alexandria database"}, "ground_state": {"method": "r²SCAN", "program": "dft", "energy_above_hull_meV_per_atom": 66, "magnetic_order": "antiferromagnetic"}, "notes_on_the_results": {"notes": ["It isn't an altermagnet, since a translation takes one spin's atoms to the other's, which makes the two spins' bands the same at every k-point. None of the orders that were searched is one.", "The remaining notes are on the crystal's structure and ground state.", "Without a U, the gap in r²SCAN of a compound with moments on an open d shell can be several times too narrow."]}}